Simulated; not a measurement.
{"formula": "BiMn2O5", "space_group": "Pbam", "property": "the electronic and static permittivities, Born charges and optical vibrations at Γ", "method": {"name": "the dielectric response, starting from the crystal as relaxed in r²SCANh", "program": "our DFT code", "run_in": "r²SCAN, with HSE06's ε∞", "as_run": ["A magnet's response isn't set up here in r²SCANh, so the crystal was relaxed again in r²SCAN. Its cell is then 0.3% larger, and its gap on the k-mesh is 1.64 eV."], "in_general": "Perturbation theory gives the electronic permittivity and, except in most magnets, the Born charges. Where it can't take the ground state's functional, another stands in. Harmonic vibrations give the ions' part. Against measurements, r²SCAN's electronic permittivity was typically 5% off (HSE06's 2%), at worst 31% high or 66% low, and the top frequency 3%. Across 120 crystals, r²SCAN's static permittivity was typically 4% off below 20, and 21% above. Our DFT code gives the electrons' response and force constants. A repeat uses VASP. Our own scripts take slopes where runs give only forces or Berry phases, impose symmetry and sum rules, find the modes, and apply Gonze and Lee's formulas."}, "notes": ["A magnet's response isn't set up here in r²SCANh, so the crystal was relaxed again in r²SCAN. Its cell is then 0.3% larger, and its gap on the k-mesh is 1.64 eV."], "caution": "Some of these results are doubtful; see the notes after them.", "values": {"electronic_permittivity": "6.34 (in HSE06, on the structure from r²SCAN)", "static_permittivity": 26.1, "refractive_index": "2.517 (in HSE06, on the structure from r²SCAN)", "birefringence": "0.261 (in HSE06, on the structure from r²SCAN)", "lowest_optical_vibration_at_Γ_in_cm⁻¹": "70 (in r²SCAN)", "highest_vibration_at_Γ_without_the_longitudinal_shift_in_cm⁻¹": "677 (in r²SCAN)", "highest_vibration_at_Γ_with_the_longitudinal_shift_in_cm⁻¹": 713}, "structure": {"cell": {"a": 7.551, "b": 8.522, "c": 5.726}, "sites": [["Bi", "4g", 0.1597, 0.3347, 0], ["Mn", "4e", 0, 0, 0.2602], ["Mn", "4h", 0.0929, 0.6494, 0.5], ["O", "4f", 0, 0.5, 0.2856], ["O", "4g", 0.1532, 0.0549, 0], ["O", "4h", 0.1432, 0.0734, 0.5], ["O", "8i", 0.1124, 0.8011, 0.2543]], "relaxed_in": "r²SCANh", "starting_structure": "a measured one from the Crystallography Open Database"}, "notes_on_the_results": {"notes": ["Our DFT code calculated the vibrations at Γ and the Born charges in r²SCAN, from the forces and the Berry phases with atoms moved, for the relaxed crystal, in its magnetic order and averaged over that order's domains. Perturbation theory here doesn't take that functional with spin, so the electronic permittivity is HSE06's, on the same structure. The field's k-mesh was a little too coarse. So the response is corrected by half of the change that PBEsol+U shows from that mesh to a converged one, since HSE06's electronic permittivity changed by about that share in our tests. Uncorrected, its mean is 6.23. In our tests HSE06's electronic permittivity was 5% below the measured one in MnO, and 7 to 25% below PBEsol+U's in four oxides.", "Electronic permittivity ε∞, with the ions held: 5.51 along a, 6.70 along b and 6.80 along c, with a mean of 6.34. Well below the gap and above the vibrations, the mean gives a refractive index of 2.517, and the birefringence is 0.261.", "Born charges in e, as means over directions, with their range over an element's sites: Bi +5.08, Mn +3.48 to +4.36, O −2.77 to −2.24.", "Static permittivity, with the ions free and the cell held: 25.9 along a, 31.1 along b and 21.4 along c, with a mean of 26.1. Of the 19.8 that the ions add to the mean, 3.45 comes from the vibration at 99 cm⁻¹ (kinetic energy 49% Bi, 31% Mn and 21% O), 2.83 from that at 79 cm⁻¹ (75% Bi and 17% Mn) and 2.22 from that at 399 cm⁻¹ (72% O and 28% Mn). The lowest vibration that adds 0.1 or more is at 70 cm⁻¹ (66% Bi, 17% O and 16% Mn), and adds 1.40. The polar vibrations' mean frequency, weighted by what each adds and taken over inverse squares, is 121 cm⁻¹.", "Optical vibrations at Γ, without the longitudinal shift, run from 70 to 677 cm⁻¹, and number 93. The lowest one's kinetic energy is 66% Bi, 17% O and 16% Mn, and the highest one's 94% O. With the field that a long polar wave brings, the highest frequency in any direction is 713 cm⁻¹, and that vibration's kinetic energy is 75% O and 24% Mn.", "For comparison, the crystal was relaxed again and calculated wholly in PBEsol, with a U of 3.9 eV on Mn. Its volume there is 0.6% larger. That gives a mean electronic permittivity of 7.78 and a static one of 25.0, with the lowest vibration at 67 cm⁻¹."], "on_the_method": {"caveats": ["Our DFT code calculated the vibrations at Γ and the Born charges in r²SCAN, from the forces and the Berry phases with atoms moved, for the relaxed crystal, in its magnetic order and averaged over that order's domains. Perturbation theory here doesn't take that functional with spin, so the electronic permittivity is HSE06's, on the same structure. The field's k-mesh was a little too coarse. So the response is corrected by half of the change that PBEsol+U shows from that mesh to a converged one, since HSE06's electronic permittivity changed by about that share in our tests. Uncorrected, its mean is 6.23. In our tests HSE06's electronic permittivity was 5% below the measured one in MnO, and 7 to 25% below PBEsol+U's in four oxides."]}}, "run_times": {"this_calculation": ["Our DFT code, r²SCAN single point, 2 runs (64 atoms, spin-polarised): 21 s (16 k-points) and 61 s (75 k-points) on 16 vCPUs (AMD EPYC).", "Our DFT code, r²SCAN relaxation (64 atoms, 16 k-points, spin-polarised, 6 steps): 40 s on 16 vCPUs (AMD EPYC).", "Our DFT code, r²SCAN single point with band energies, 3 runs (64 atoms, 75 k-points, spin-polarised): from 2.0 min (bands at 28 k-points) to 5.2 min (bands at 41 k-points) on 16 vCPUs, summing to 10 min.", "Our DFT code, r²SCAN finite-difference Γ-point phonons with their ground state (64 atoms, 24 k-points, spin-polarised): 2.2 h on 16 vCPUs (AMD EPYC).", "Our DFT code, r²SCAN single point with Berry-phase polarisation, 57 runs (64 atoms, 36 k-points, spin-polarised): 4.7 to 29 min each on 16 vCPUs, summing to 12 h.", "Our DFT code, HSE06 single point (64 atoms, 8 k-points, spin-polarised): 2.0 min on 16 vCPUs (AMD EPYC).", "Our DFT code, HSE06 DFPT permittivity and Born charges with their ground state (64 atoms, 8 k-points, spin-polarised): 2.1 h on 32 vCPUs (AMD EPYC).", "Our DFT code, PBEsol+U single point, 4 runs (64 atoms, spin-polarised): from 16 s (16 k-points) to 1.7 min (75 k-points) on 16 vCPUs, summing to 3.8 min.", "Our DFT code, PBEsol+U search for the lowest filling of the orbitals (64 atoms, 4 k-points, spin-polarised, light settings): 1.8 min on 4 vCPUs (Intel Xeon).", "Our DFT code, PBEsol+U single point with band energies, 6 runs (64 atoms, 75 k-points, spin-polarised): from 2.0 min (bands at 41 k-points) to 4.7 min (bands at 50 k-points) on 16 vCPUs, summing to 20 min.", "Our DFT code, PBEsol+U DFPT permittivity and Born charges with their ground state (64 atoms, 8 k-points, spin-polarised): 14 min on 16 vCPUs (AMD EPYC).", "Our DFT code, PBEsol+U DFPT permittivity and Born charges with their ground state (64 atoms, 24 k-points, 192-point k-mesh for the field's response in a reduced basis, spin-polarised): 17 min on 32 vCPUs (AMD EPYC).", "Our DFT code, PBEsol+U relaxation (64 atoms, 16 k-points, spin-polarised, 6 steps): 73 s on 16 vCPUs (Intel Xeon).", "Our DFT code, PBEsol+U DFPT Γ-point phonons, permittivity and Born charges with their ground state (64 atoms, 24 k-points, 192-point k-mesh for the field's response in a reduced basis, spin-polarised): 3.7 h on 32 vCPUs (AMD EPYC).", "Together these used 444 vCPU-hours."]}}